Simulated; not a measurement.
{"property": "segregation of a dopant, solute or vacancy to a planar fault", "host": "Ir", "host_structure": "fcc", "fault": "intrinsic stacking fault on (1 1 1)", "guest": "Li on a site of Ir", "series": ["Guests on sites of Ir at the intrinsic stacking fault on (1 1 1) in fcc Ir"], "definition": "A segregation energy is that of the cell with the guest at a site, less that with it at the reference, 12.2 Å from the fault's middle. A negative one means that the fault binds the guest.", "method": "r²SCAN, with plane waves and PAW, in a fixed periodic cell of 132 sites, in which the faults lie 24 Å apart and the guest 9.4 Å from its images. The learned potential PET-MAD, which knows no charge, relaxed 15 starts, with the guest or its neighbours pushed off each site. r²SCAN relaxed every atom, from each ideal site, keeping each start's symmetry. The plane waves faded out smoothly about a cutoff of 570 eV, with Gaussian smearing of 0.2 eV, and energies are taken to zero width. It was relaxed on 4×4×1 k-points, and its energy is on 7×7×2. The DFT code's search for lower electronic states ran on each final structure, on the coarser mesh, and included magnetic ones. PBEsol and RPBE repeated the main sites as single points on r²SCAN's structures, at 330 and 330 eV. The structures were scaled by 0.996 for PBEsol and 1.011 for RPBE, which brings the pure host to that functional's own volume. There is no spin–orbit coupling, and no vibration or temperature. Neighbours are listed out to 3.32 Å, or to 1.22 times the nearest one's distance if that is more.", "known_errors": "No segregation energy has been checked directly. The changes that they imply in an intrinsic fault's energy missed their check against four measured alloys of Cu and Ag, with 5 to 10% of solute: all fell, as measured, but the median error was 75% (8 mJ/m²), and the three of Cu fell too far. Wider or longer cells, or denser k-meshes, moved the energies of ten substitutional solutes in nonmagnetic elemental metals by 0.005 eV (5%) on average, and at most by 0.02. Larger cells weren't tried in compounds. A search with three times the starts and no symmetry changed one of 13 cases drawn at random, none of them an interstitial, by over 0.01 eV. That was Ni in TiN, by 0.06, which can leave its site in several directions. A metal's expansion is an estimate, corrected by the finer mesh's stress and a guessed stiffness, and can differ by 0.05 Å from its relaxed structure's.", "segregation_energy_on_the_site_nearest_the_fault's_middle_eV": {"r2SCAN": -0.412, "PBEsol": -0.392, "RPBE": -0.36}, "agreement": "The methods agree on the sign. They span 0.052, or 13% of their mean size.", "sites": [{"height_ang": -1.12, "segregation_energy_eV": {"r2SCAN": -0.412, "PBEsol": -0.392, "RPBE": -0.36}, "r2SCAN": {"without_the_guest": {"stacking": "hexagonal", "neighbours_ang": "9 Ir at 2.718, 3 Ir at 2.741", "bader_charge_e": -0.02}, "neighbours_ang": "3 Ir at 2.696, 6 Ir at 2.704, 3 Ir at 2.709", "move_off_the_site_ang": 0.02, "bader_charge_e": 0.85, "segregation_on_the_coarser_mesh_eV": -0.467}}, {"height_ang": -3.34, "segregation_energy_eV": {"r2SCAN": -0.166, "PBEsol": -0.132, "RPBE": -0.128}, "r2SCAN": {"without_the_guest": {"stacking": "cubic", "neighbours_ang": "6 Ir at 2.715, 6 Ir at 2.719", "bader_charge_e": 0.02}, "neighbours_ang": "9 Ir at 2.690, 3 Ir at 2.706", "move_off_the_site_ang": 0.0, "bader_charge_e": 0.85, "segregation_on_the_coarser_mesh_eV": -0.18}}, {"height_ang": -5.55, "segregation_energy_eV": {"r2SCAN": 0.026}, "r2SCAN": {"without_the_guest": {"stacking": "cubic", "neighbours_ang": "3 Ir at 2.713, 9 Ir at 2.720", "bader_charge_e": 0.0}, "neighbours_ang": "6 Ir at 2.697, 6 Ir at 2.706", "move_off_the_site_ang": 0.01, "bader_charge_e": 0.85, "segregation_on_the_coarser_mesh_eV": 0.03}}, {"height_ang": -10.0, "segregation_energy_eV": {"r2SCAN": -0.011}, "r2SCAN": {"without_the_guest": {"stacking": "cubic", "neighbours_ang": "12 Ir at 2.719", "bader_charge_e": 0.0}, "neighbours_ang": "6 Ir at 2.696, 6 Ir at 2.707", "move_off_the_site_ang": 0.0, "bader_charge_e": 0.85, "segregation_on_the_coarser_mesh_eV": -0.02}}, {"height_ang": -12.22, "role": "the reference", "stands_at_eV": 0.0, "r2SCAN": {"without_the_guest": {"stacking": "cubic", "neighbours_ang": "12 Ir at 2.719", "bader_charge_e": 0.0}, "neighbours_ang": "6 Ir at 2.696, 6 Ir at 2.706", "move_off_the_site_ang": 0.0, "bader_charge_e": 0.85}}], "change_in_the_fault's_energy_for_each_percent_of_those_sites_mJ_per_m2": {"about": "It's an estimate for dilute guests spread at random, with no segregation. One part sums the energies on the 6 atomic planes of Ir nearest the fault, and is uncertain by about 1.7, from the reference alone. The other is from the clean fault's energies in the DFT code under biaxial strains of ±2%, as each per cent changes the lattice by −0.063%, taken as alike along all axes.", "r2SCAN": -26.6, "its_parts": {"from_the_sites": -27.6, "from_the_lattice": 1.0}}, "relaxation_volume_at_the_reference_from_the_cell's_pressure_r2SCAN_ang3": -2.7, "clean_fault_r2SCAN": {"energy_mJ_per_m2": 437, "expansion_along_the_normal_ang": 0.01, "volume_for_each_site_ang3": 14.22}, "perfect_crystal_r2SCAN": {"space_group": "Fm-3m (225)", "unstrained_cell_to_which_the_indices_refer": {"a_ang": 3.845, "b_ang": 3.845, "c_ang": 3.845, "alpha": 90.0, "beta": 90.0, "gamma": 90.0}, "bulk_modulus_at_fixed_shape_and_sites_GPa": 377}, "structures_r2SCAN": {"about": "The atoms are those nearest the guest, in Å from it, with z along the fault's normal.", "cell_ang": [[8.157, -4.709, 0.0], [0.0, 9.419, 0.0], [0.0, 0.0, 24.431]], "at_a_height_of_-1.12_ang": ["Li 0.000 0.000 0.000", "Ir 1.357 0.784 2.194", "Ir 0.000 -1.567 2.194", "Ir -1.357 0.784 2.194", "Ir 1.348 2.344 -0.020", "Ir 2.704 -0.005 -0.020", "Ir -1.356 -2.339 -0.020", "Ir 1.356 -2.339 -0.020", "Ir -2.704 -0.005 -0.020", "Ir -1.348 2.344 -0.020", "Ir 1.350 0.779 -2.216", "Ir 0.000 -1.559 -2.216", "Ir -1.350 0.779 -2.216", "Ir -2.707 -1.563 2.205", "Ir 2.707 -1.563 2.205", "Ir 0.000 3.126 2.205", "Ir -2.699 -1.559 -2.219", "Ir 2.699 -1.559 -2.219", "Ir 0.000 3.117 -2.219", "Ir 0.000 0.000 4.399", "Ir 2.717 3.136 2.215", "Ir 4.074 0.785 2.215", "Ir -1.357 -3.921 2.215", "Ir 1.357 -3.921 2.215", "Ir -4.074 0.785 2.215", "Ir -2.717 3.136 2.215", "Ir -4.075 -2.353 -0.020", "Ir 0.000 4.705 -0.020", "Ir 4.075 -2.353 -0.020", "Ir 2.719 3.134 -2.226"], "at_the_reference": ["Li 0.000 0.000 0.000", "Ir 1.348 2.335 0.000", "Ir 2.696 0.000 0.000", "Ir -1.348 -2.335 0.000", "Ir 1.348 -2.335 0.000", "Ir -2.696 0.000 0.000", "Ir -1.348 2.335 0.000", "Ir 1.352 0.780 -2.211", "Ir -1.352 -0.780 2.211", "Ir 1.352 -0.780 2.211", "Ir 0.000 -1.561 -2.211", "Ir 0.000 1.561 2.211", "Ir -1.352 0.780 -2.211", "Ir 2.705 1.562 2.203", "Ir -2.705 -1.562 -2.203", "Ir 0.000 -3.124 2.203", "Ir 2.705 -1.562 -2.203", "Ir -2.705 1.562 2.203", "Ir 0.000 3.124 -2.203", "Ir 1.357 0.784 4.435", "Ir -1.357 -0.784 -4.435", "Ir 0.000 -1.567 4.435", "Ir 1.357 -0.784 -4.435", "Ir -1.357 0.784 4.435", "Ir 0.000 1.567 -4.435", "Ir -4.077 -0.790 2.215", "Ir 2.722 3.136 -2.215", "Ir -2.722 -3.136 2.215", "Ir 4.077 0.790 -2.215", "Ir -1.354 -3.925 -2.215"]}, "run_times": ["r²SCAN relaxation of the perfect crystal, in the DFT code (1 atoms): 14 s on 8 vCPUs (AMD EPYC).", "r²SCAN relaxation of a fault, with single points of it and of the perfect crystal, in the DFT code, in which at least one calculation stopped for want of memory (11 atoms): 489 s on 16 vCPUs (AMD EPYC).", "a search of a guest's sites and forms on the learned potential PET-MAD (132 atoms): 57 s on 16 vCPUs (AMD EPYC).", "r²SCAN runs of the wide cell without a guest, in the DFT code, 2 runs (132 atoms): 127 to 470 s each on 16 vCPUs (AMD EPYC).", "r²SCAN relaxation and single point of a guest at one site, in the DFT code, 5 runs (132 atoms): 1,725 to 3,814 s each on 16 vCPUs (AMD EPYC, Intel Xeon).", "PBEsol search for the perfect crystal's volume, in the DFT code (1 atoms): 5 s on 8 vCPUs (AMD EPYC).", "PBEsol single points on r²SCAN's structures, in the DFT code, 3 runs (132 atoms): 339 to 796 s each on 16 vCPUs (Intel Xeon).", "RPBE search for the perfect crystal's volume, in the DFT code (1 atoms): 4 s on 8 vCPUs (AMD EPYC).", "RPBE single points on r²SCAN's structures, in the DFT code, 3 runs (132 atoms): 318 to 625 s each on 16 vCPUs (AMD EPYC, Intel Xeon)."]}